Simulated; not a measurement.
{"formula": "C8H12CuN4O6V2", "space_group": "P2_1/c", "property": "one free layer's structure and bands, and the energy to peel it off the crystal", "method": {"name": "r²SCAN+rVV10, with HSE06 for the gap that is marked so", "program": "dft", "known_error": "Layers with moments or a Hubbard U are all but untested against measurement, and in our tests of r²SCAN+rVV10 on others its exfoliation energies lay within the wide scatter of measurements for three crystals and 35% under the one measurement for a fourth, the gaps of 11 monolayers were on average a fifth narrower than tunnelling spectra give on a substrate (which itself narrows them), and the ionisation energies of three dichalcogenides were within 0.15 eV of the usual values on a substrate, so that with the narrow gaps their affinities came out 0.4 to 0.6 eV too large, while wide-gap BN's ionisation energy was 1.5 eV too small. Those tests were all without HSE06."}, "notes": ["The layer's values leave out spin–orbit coupling.", "The free layer keeps the order of spins that it has within the crystal, and no other was tried.", "The shortest contact between the crystal's layers is O–H.", "The layer was relaxed with about 14 Å of vacuum between its images, keeping its symmetry, and wasn't tested for distortions or unstable vibrations. Its cell is converged to about 0.3% by its stress, with any steps made between relaxations in fixed cells.", "The space group and the ground state are the bulk crystal's, as are the sizes of the errors in the later notes, though their warnings about the method hold for the layer too.", "The remaining notes are on the crystal's structure and ground state.", "r²SCAN binds monovalent Cu in oxides too weakly against divalent Cu and the metal, by about 0.1 eV for each Cu atom in our test against measurement. So it makes Cu₂O unstable against CuO and Cu, though the real one is stable.", "Without a U, the gap in r²SCAN+rVV10 of a compound with moments on an open d shell can be several times too narrow.", "r²SCAN+rVV10 can choose the wrong magnetic order, or give one to a crystal that really has none."], "caution": "Some of these results are doubtful; see the notes after them.", "structure": {"free_layer": {"layer_group_in_its_standard_setting": "p2_1/b11", "cell": {"a": 5.323, "b": 16.985, "gamma": 90.0}, "columns": ["element", "x", "y", "height_Å", "moment_within_its_sphere_μB"], "atoms": [["Cu", 0.0, 0.0, 0.0, 0.66], ["Cu", 0.5, 0.5, 0.0, 0.66], ["V", 0.5094, 0.3013, -0.475, 0.01], ["V", 0.9906, 0.8013, -0.475, 0.01], ["V", 0.0094, 0.1987, 0.475, 0.01], ["V", 0.4906, 0.6987, 0.475, 0.01], ["C", 0.738, 0.1169, -3.175, 0.0], ["C", 0.762, 0.6169, -3.175, 0.0], ["C", 0.637, 0.9789, -2.407, 0.0], ["C", 0.863, 0.4789, -2.407, 0.0], ["C", 0.1186, 0.573, -1.759, 0.0], ["C", 0.3814, 0.073, -1.759, 0.0], ["C", 0.0508, 0.4473, -1.645, 0.0], ["C", 0.4492, 0.9473, -1.645, 0.0], ["C", 0.5508, 0.0527, 1.645, 0.0], ["C", 0.9492, 0.5527, 1.645, 0.0], ["C", 0.6186, 0.927, 1.759, 0.0], ["C", 0.8814, 0.427, 1.759, 0.0], ["C", 0.137, 0.5211, 2.407, 0.0], ["C", 0.363, 0.0211, 2.407, 0.0], ["C", 0.238, 0.3831, 3.175, 0.0], ["C", 0.262, 0.8831, 3.175, 0.0], ["O", 0.6344, 0.3095, -1.931, 0.02], ["O", 0.8656, 0.8095, -1.931, 0.02], ["O", 0.223, 0.2464, -0.64, 0.0], ["O", 0.277, 0.7464, -0.64, 0.0], ["O", 0.5521, 0.6096, -0.185, 0.07], ["O", 0.9479, 0.1096, -0.185, 0.07], ["O", 0.0521, 0.8904, 0.185, 0.07], ["O", 0.4479, 0.3904, 0.185, 0.07], ["O", 0.723, 0.2536, 0.64, 0.0], ["O", 0.777, 0.7536, 0.64, 0.0], ["O", 0.1344, 0.1905, 1.931, 0.02], ["O", 0.3656, 0.6905, 1.931, 0.02], ["N", 0.5896, 0.0584, -2.472, 0.0], ["N", 0.9104, 0.5584, -2.472, 0.0], ["N", 0.2099, 0.5066, -1.245, 0.05], ["N", 0.2901, 0.0066, -1.245, 0.05], ["N", 0.7099, 0.9934, 1.245, 0.05], ["N", 0.7901, 0.4934, 1.245, 0.05], ["N", 0.0896, 0.4416, 2.472, 0.0], ["N", 0.4104, 0.9416, 2.472, 0.0], ["H", 0.7138, 0.1103, -4.251, 0.0], ["H", 0.7862, 0.6103, -4.251, 0.0], ["H", 0.5652, 0.6093, -2.913, 0.0], ["H", 0.9348, 0.1093, -2.913, 0.0], ["H", 0.7048, 0.4515, -2.891, 0.0], ["H", 0.7952, 0.9515, -2.891, 0.0], ["H", 0.6785, 0.1755, -2.867, 0.0], ["H", 0.8215, 0.6755, -2.867, 0.0], ["H", 0.1938, 0.6313, -1.615, 0.0], ["H", 0.3062, 0.1313, -1.615, 0.0], ["H", 0.0769, 0.3868, -1.358, 0.0], ["H", 0.4231, 0.8868, -1.358, 0.0], ["H", 0.5769, 0.1132, 1.358, 0.0], ["H", 0.9231, 0.6132, 1.358, 0.0], ["H", 0.6938, 0.8687, 1.615, 0.0], ["H", 0.8062, 0.3687, 1.615, 0.0], ["H", 0.1785, 0.3245, 2.867, 0.0], ["H", 0.3215, 0.8245, 2.867, 0.0], ["H", 0.2048, 0.0485, 2.891, 0.0], ["H", 0.2952, 0.5485, 2.891, 0.0], ["H", 0.0652, 0.8907, 2.913, 0.0], ["H", 0.4348, 0.3907, 2.913, 0.0], ["H", 0.2138, 0.3897, 4.251, 0.0], ["H", 0.2862, 0.8897, 4.251, 0.0]], "relaxed_in": "r²SCAN+rVV10"}, "bulk_crystal": {"cell": {"a": 9.367, "b": 5.271, "c": 15.109, "beta": 120.1}, "sites": [["Cu", "2a", 0, 0, 0], ["V", "4e", 0.3782, 0.0462, 0.2251], ["C", "4e", 0.0401, 0.6437, 0.8544], ["C", "4e", 0.0471, 0.5554, 0.1384], ["C", "4e", 0.2063, 0.0979, 0.4838], ["C", "4e", 0.3393, 0.7271, 0.4524], ["O", "4e", 0.2236, 0.5223, 0.6073], ["O", "4e", 0.311, 0.1722, 0.2944], ["O", "4e", 0.4864, 0.7384, 0.7884], ["N", "4e", 0.0579, 0.2057, 0.4428], ["N", "4e", 0.1999, 0.6128, 0.9324], ["H", "4e", -0.0025, 0.2005, 0.1988], ["H", "4e", 0.1768, 0.595, 0.1848], ["H", "4e", 0.2981, 0.5307, 0.4366], ["H", "4e", 0.3173, 0.1644, 0.5499], ["H", "4e", 0.3869, 0.7176, 0.9026], ["H", "4e", 0.4349, 0.7466, 0.5324]], "relaxed_in": "r²SCAN+rVV10", "starting_structure": "a measured one from the Crystallography Open Database"}}, "values": {"exfoliation_energy_meV_per_Å2": 18.0, "exfoliation_energy_meV_per_atom": 25, "layer_band_gap_eV": 1.82, "layer_gap_is_direct": true, "layer_least_direct_gap_within_one_spin_eV": 2.12, "layer_valence_top_at": "Γ", "layer_conduction_bottom_at": "Γ", "layer_band_gap_hse06_eV": 3.51, "layer_ionisation_energy_eV": 5.3, "layer_electron_affinity_eV": 3.48, "layer_magnetic_order": "ferromagnetic", "layer_net_moment_μB_per_formula_unit": 1.0, "layer_thickness_between_outermost_nuclei_Å": 8.5, "layer_strain_when_freed_percent": {"least": -1.2, "greatest": 1.0}, "layer_spacing_in_the_crystal_Å": 7.12, "shortest_contact_between_layers_Å": 2.34}, "ground_state": {"method": "r²SCAN+rVV10", "program": "dft", "energy_above_hull_meV_per_atom": 177, "magnetic_order": "ferromagnetic", "kind_of_order_is_decided_in_this_method": false}, "notes_on_the_results": {"notes": ["The layer changes its shape when it's freed, with atoms moving by up to 0.5 Å.", "The edges of the layer's gap belong to opposite spins.", "Where the edges lie is less sure than the gap, since other valleys may come close.", "In HSE06, by the DFT code, at the same positions and without spin–orbit coupling, the layer's gap is 3.51 eV. The crystal's gap in HSE06 is 3.10 eV.", "The remaining notes are on the crystal's structure and ground state.", "The magnetic order is undecided, since the lowest states are too close to rank with confidence.", "The gap depends on the order: in r²SCAN+rVV10 and on the same k-points, another state, with opposed spins and no net moment, has a gap that is 0.06 eV wider."]}, "run_times": {"this_property": ["r²SCAN+rVV10 single point, 14 runs (66 atoms, spin-polarised): from 25 s (40 k-points) to 95 s (10 k-points, cell with vacuum) on 16 vCPUs, summing to 9.7 min.", "r²SCAN+rVV10 relaxation in a fixed cell, 8 runs (66 atoms, spin-polarised): from 70 s (10 k-points, cell with vacuum, 5 steps) to 3.6 min (10 k-points, cell with vacuum, 12 steps) on 16 vCPUs, summing to 16 min.", "r²SCAN+rVV10 single point with band energies, 2 runs (66 atoms, 10 k-points, spin-polarised, cell with vacuum): 1.9 min (bands at 10 k-points) and 3.4 min (bands at 27 k-points) on 16 vCPUs (Intel Xeon).", "HSE06 single point with band energies, 2 runs (66 atoms, bands at 1 k-point, spin-polarised): 80 s (12 k-points) and 1.7 min (4 k-points, cell with vacuum) on 32 vCPUs.", "Together these used 9.9 vCPU-hours."]}}